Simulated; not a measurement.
{"formula": "Sr3NbAs4", "space_group": "Pnma", "property": "band gap", "method": {"name": "HSE06, without phonons or spin–orbit coupling", "program": "dft", "known_error": "In our tests HSE06 closed several narrow gaps, of up to 0.3 eV, and an optical one of 0.75 eV. A zero can also be false where the real crystal has a lower symmetry."}, "caution": "The crystal's structure or ground state is in some doubt; see the notes after the results.", "structure": {"cell": {"a": 8.818, "b": 10.565, "c": 9.6}, "sites": [["Sr", "4c", 0.1351, 0.25, 0.081], ["Sr", "8d", 0.0586, 0.55, 0.3067], ["Nb", "4c", 0.237, 0.25, 0.5213], ["As", "4c", 0.186, 0.25, 0.7671], ["As", "4c", 0.4902, 0.25, 0.0988], ["As", "8d", 0.1419, 0.5398, 0.9797]], "relaxed_in": "r²SCAN+rVV10", "starting_structure": "a calculated one from the Alexandria database"}, "values": {"band_gap_eV": 0.0}, "ground_state": {"method": "r²SCAN+rVV10", "program": "dft", "energy_above_hull_meV_per_atom": 89, "band_gap_eV": 0.0, "magnetic_order": "none"}, "notes_on_the_results": {"notes": ["The valence and conduction bands overlap, by at least 0.14 eV.", "The remaining notes are on the crystal's structure and ground state.", "The ground state's bands, in r²SCAN+rVV10, touch or overlap only slightly, and that functional can close a real gap."]}, "run_times": {"this_property": ["HSE06 single point with band energies (32 atoms, 12 k-points, bands at 7 k-points): 2.2 min on 32 vCPUs (Intel Xeon)."]}}